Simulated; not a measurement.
{"formula": "TiPtAl", "space_group": "P6_3/mmc", "property": "orbital make-up of the electronic states", "method": {"name": "r²SCAN, with Löwdin's projections of the states", "program": "our DFT code", "known_error": "In our tests on 61 crystals, our DFT code and VASP agreed within 0.05 eV on a centre and 1 point on a share nine times in ten, but another choice of orbitals often changes a share by 10 to 60% of itself, and typically moves a centre by 0.1 eV, or by 0.3 for an early metal's d and 0.7 for a metal's p."}, "notes": ["Our DFT code projects the states on free atoms' orbitals, made orthogonal by Löwdin's method, and our own script averages over energy, so counts and shares are approximate.", "A shell's centre is the mean energy of the middle 80% of its filled states, over all its element's atoms, and its marks are the means around their 10% and 90% points. Its count includes its share of the bonds, so a formally empty shell has one too.", "Energies are from the Fermi level, and states are counted down to −12 eV, or −17 for Ti 3d and Al 3p. A shell may have gaps between its marks, so its centre is a mean and needn't be a level. Weight in a distant band can pull a mark far out, and the centre too.", "Densities of states are of both spins, and are converged to about 5%, except beside narrow peaks and in dips. Those at the Fermi level are averaged over about 0.1 eV, so beside a steep edge they take in its tail.", "The rest of the states lies in shells that aren't named, such as most elements' outer s, or in no orbital, as between the atoms. Most metals' empty p shells aren't projected on, so their neighbours' counts and shares take in part of that weight.", "These states are calculated without spin–orbit coupling, which would split Pt 5d.", "The remaining notes are on the crystal's structure and ground state.", "A real form can lie above another if it is made at high pressure or temperature. DFT can also misrank two forms, as r²SCAN puts rutile above anatase, and hcp Co above bcc.", "r²SCAN can give a metal moments that are too large, or that the real one lacks, and can choose the wrong order."], "caution": "The crystal's structure or ground state is in some doubt; see the notes after the results.", "values": {"filled_shells": {"Ti 3d": {"electrons_per_atom": 2.8, "centre_eV": -2.05, "lower_mark_eV": -5.5, "upper_mark_eV": -0.3}, "Pt 5d": {"electrons_per_atom": 9.0, "centre_eV": -4.26, "lower_mark_eV": -5.7, "upper_mark_eV": -2.5}, "Al 3p": {"electrons_per_atom": 2.5, "centre_eV": -3.61, "lower_mark_eV": -7.0, "upper_mark_eV": -0.7}}, "states_at_the_fermi_level_per_eV_per_atom": 0.48, "mean_states_per_eV_per_atom_in_ranges_from_the_fermi_level": {"−1.5 to 0 eV": 0.6, "−0.3 to 0 eV": 0.54, "0 to 0.3 eV": 0.67, "0 to 1.5 eV": 0.91}, "shares_at_the_fermi_level_percent": {"Ti 3d": 62, "Al 3p": 16, "Pt 5d": 13, "the rest": 8}, "states_at_the_fermi_level_per_eV_per_atom_of_its_element": {"Ti 3d": 0.89, "Pt 5d": 0.19, "Al 3p": 0.23}}, "structure": {"cell": {"a": 4.395, "c": 5.496}, "sites": [["Ti", "2a", 0, 0, 0], ["Pt", "2c", "1/3", "2/3", 0.25], ["Al", "2d", "1/3", "2/3", 0.75]], "relaxed_in": "r²SCAN", "starting_structure": "a calculated one from the Materials Project"}, "ground_state": {"method": "r²SCAN", "program": "our DFT code", "energy_above_hull_meV_per_atom": 9, "magnetic_order": "antiferromagnetic"}, "notes_on_the_results": {"notes": ["Within 1.5 eV of the Fermi level the density of states, per eV and atom and averaged over about 0.1 eV, is highest (1.14) at the upper end of that range. Within 1.5 eV of the Fermi level it is lowest (0.46) at −0.05 eV.", "The remaining notes are on the crystal's structure and ground state.", "The crystal lies 9 meV per atom above another structure of this formula, one built by analogy with a form of HfPtAl, in space group P-62c.", "In its magnetic order, a distortion shifts atoms by up to 0.02 Å, which is averaged out in the structure that is given."]}, "run_times": {"this_property": ["Our DFT code, r²SCAN single point with density of states (12 atoms, 324 k-points, 1,734-point k-mesh for the density of states, spin-polarised): 59 s on 16 vCPUs (AMD EPYC)."]}}